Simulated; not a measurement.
{"title": "Selective deposition: binding and first reactions of MoO₂Cl₂ [dichlorodioxomolybdenum] on amorphous MoO₃ with 4.1 OH per nm² (a model of molybdenum's native oxide)", "notation": "A star marks what is bound to the surface.", "series": [{"series": "Selective deposition: MoO₂Cl₂ [dichlorodioxomolybdenum] on each surface", "what_changes": "the surface"}, {"series": "Selective deposition: each precursor on amorphous MoO₃ with 4.1 OH per nm² (a model of molybdenum's native oxide)", "what_changes": "the precursor"}], "method": {"slab": "The slab is a free film of fixed area, which a learned potential quenched from the melt, gave three split water molecules on top, and annealed. r²SCAN+rVV10 then relaxed it, and found no lower form in three anneals of 2 ps from 600 K. Its lower part is held, and its back is bare. For this record DFT relaxed all but the 43 held atoms of the slab's 105 (Mo₂₄H₆O₇₅), in a periodic cell of 13.00 by 13.00 Å at 120° (1.46 nm²) that is 30 Å high.", "dft": "Plane-wave PAW DFT, with a cutoff of 540 eV (around which the plane waves fade out), the Γ point alone, Gaussian smearing of 0.01 eV and a dipole correction. Each gas is one molecule in a box, at the same cutoff. Structures were converged on r²SCAN+rVV10's own forces, to 0.03 eV/Å unless a doubt says otherwise, by our optimiser, in which a learned potential only chooses the next point. Each energy is then a single point with a search for lower electronic states, magnetic ones included. The values in HSE06-D3(BJ), optB88-vdW, rev-vdW-DF2 and ωB97M-V are such single points on r²SCAN+rVV10's structures, and not those methods' own minima or saddles.", "search_for_poses": "Poses of the whole molecule were proposed by the learned potential PET-MAD-S 1.6.0 and another learned potential, from 208 starts and by brief heating. DFT relaxed 7 of the lowest. The bound state is the lowest that stayed whole, of those and of the reactions' own starts, and a lower one may exist.", "search_for_reactions": "The sorts of reaction were chosen by rule, from the molecule's groups and the face's sites. Each was searched with the potential PET-MAD (PET-MAD-S 1.6, learned from r²SCAN without spin), with D3(BJ) added, from many docked starts at a few sites of each kind and from the lowest poses, by climbing from half-made bonds and by driving them. A second search with a learned potential proposed further paths. DFT followed the likeliest paths of the likeliest sorts, going by their tops and by how firmly their products are held. A product is its own path's, where one was joined, and a lower one may lie at another site. No barrier was searched for between the gas, the bound state and a path's own start. A lower path, or another reaction altogether, may exist.", "warnings": "The optimiser's points go through the program's interface for dynamics, which can warn of a trajectory's energy whenever the search jumps to an unrelated structure. A real change of electronic state at a given structure shows against its single point, and is then listed as a doubt.", "states": "All of these are r²SCAN+rVV10's, unless a key names another method. An atom's number is its place in the cell, and a bonded neighbour is any atom within about 1.3 times the sum of the covalent radii, which at a saddle can be a mere contact. An imaginary wavenumber is from DFT's curvature along a direction that the optimiser's model gave, so its size is a lower limit. A slab's gap and edges are those of the whole thin slab at its k-points, surface states and underside included, so they aren't the material's own. Where a molecule has no bound empty level, its LUMO is a state of its box. The dipole is the whole cell's, and is positive where its positive end is on top. Positions are those of the molecule and the atoms that hold it, with the vacuum along +z."}, "known_errors": ["This method's transition states missed our check against measurements: r²SCAN+rVV10 put 18 of 19, mostly of small molecules on silicon and metals, lower against the gas than experiments do, and was off by 0.38 eV on average (76% of their mean size, or 3.7 decades in a rate at 250 °C), and rev-vdW-DF2 by 0.30 eV (59%). A second check judged r²SCAN+rVV10's mean errors by pass marks that we fixed beforehand. Its measurements are mostly of small molecules, and its desorptions mostly of weakly bound ones, near 200 K. The 55 free-energy barriers to desorption from metals were 22% off, mostly too high, which passes, but is no better than guessing one value for all (rev-vdW-DF2 was 30% off, mostly too low, and misses). Without Au and Ag r²SCAN+rVV10's error is 32%, which would miss. The 31 on bare oxides and graphite were 18% off, which passes (rev-vdW-DF2 was 29% off, and misses). The 20 prefactors of desorption were 1.5 decades off, mostly too high, which only just passes, but is no better than guessing one value for all. The 16 free-energy barriers to a first reaction on metals were 26% off, mostly too low, which misses (rev-vdW-DF2 was 26% off, mostly too low, and misses). The 14 free-energy barriers to a layer's decomposition on metals were 51% off, mostly too high, which misses, and is no better than guessing one value for all (rev-vdW-DF2 was 50% off, and misses). The worst was four times too high, in a perfect layer that left its fragments no free site, and 3 more layers gave no value. The 10 chances that a precursor reacts at a collision were 4.2 decades off, too high in 8, which misses, and is no better than guessing one value for all (rev-vdW-DF2 was 4.0 decades off, too high in 8, and misses). About half of those references are our estimates from the dose that saturates a face, whereas the calculation is for its best site. The 12 chances that H₂ or CH₄ reacts at a collision with a metal were 1.6 decades off, too high in 12, which passes (rev-vdW-DF2 was 1.0 decades off, too high in 10, and passes). The 43 full layers' densities were 27% off, which misses. On metals the outcome was right for 42 of 43 molecules that react on heating, and 18 of 27 that leave whole, which misses. Another 5 of its slowest cases hadn't ended. No rate was checked for a precursor of Mo, Ru or Hf, on a native oxide, or for any precursor on a layer.", "In r²SCAN+rVV10, 39 bound states moved by 0.02 eV on average (1% of the binding), and by 0.2 eV at most. The tops of 34 fastest reactions moved by 0.11 eV (11% of the barrier): four were lower by 0.1 to 0.5 eV, and three were higher, the worst by 0.8 and 1.2 eV. Once a slower reaction's top fell by 0.5 eV, which made it the fastest. Both searches share their potentials and their rules for sites, so they can miss the same path.", "Outside the rates, energies are electronic ones, extrapolated to no smearing, with no zero-point, thermal or entropy terms and no spin–orbit coupling. They hold for this slab and coverage, and the slab's size wasn't varied for this case.", "The face is one ideal slab, without steps, defects or impurities other than any that its description names, and it carries one such molecule in each cell.", "These are calculated steps on ideal slabs, and no forecast of whether or where a film grows, even where the methods agree. A rule that we built on such steps called 22 of 50 published cases of selective deposition rightly (44%), where always saying “no selectivity” gets 25."], "doubts": ["This is one patch of 1.5 nm² of one glass, whose sites differ from each other and from other patches'. It has a hollow about 5 Å deep. All of its Mo is Mo(VI), where a real native oxide has lower oxides and the metal beneath it, which can take or give electrons.", "Some of these results are doubtful; see the notes after them."], "binding": {"value": {"quantity": "adsorption energy, which is negative where it binds. With its sign turned it's the barrier to desorption, if none lies in the way of adsorption", "eV": {"r²SCAN+rVV10": -0.94, "HSE06-D3(BJ)": -0.81, "optB88-vdW": -0.94, "rev-vdW-DF2": -0.75, "ωB97M-V": -0.69}, "agreement": "The slab's 5 methods with dispersion agree on the sign, and span 0.25 eV, or 27% of r²SCAN+rVV10's value."}, "relaxed_poses_above_the_lowest_in_r²SCAN+rVV10_eV": "0.00, 0.04, 0.04, 0.05, 0.29, 0.32, 0.32. These are the relaxations' own energies, before any search for a lower magnetic state.", "held_by": "1 bond between its Mo and the face's O and 2 hydrogen bonds between its O and the face's H", "shortest_distances_Å": {"its Mo to the face's O": 2.22, "its O to the face's H": 1.77}, "its_most_stretched_bond": "Mo–O, by 4%", "states": {"the surface alone": {"bonded_neighbours_Å": {"O38": "Mo73 1.67", "H104": "O103 0.98"}, "bader_charges_e": {"O38": -0.72, "H104": 0.63}, "gap_eV": {"r²SCAN+rVV10": 2.29, "HSE06-D3(BJ)": 3.31}, "band_edges_from_the_vacuum_eV": {"r²SCAN+rVV10": {"highest_filled": -8.36, "lowest_empty": -6.07}, "HSE06-D3(BJ)": {"highest_filled": -9.15, "lowest_empty": -5.84}}, "dipole_e_Å": 0.27}, "the free molecule": {"bonded_neighbours_Å": {"Mo106": "O108 1.68, O107 1.68, Cl110 2.25, Cl109 2.25", "O107": "Mo106 1.68"}, "bader_charges_e": {"Mo106": 2.46, "O107": -0.75}, "homo_lumo_gap_eV": {"r²SCAN+rVV10": 4.18, "HSE06-D3(BJ)": 5.28}}, "the bound molecule": {"bonded_neighbours_Å": {"O38": "Mo73 1.72, Mo106 2.22", "H104": "O103 0.98", "Mo106": "O108 1.67, O107 1.74, O38 2.22, Cl109 2.25, Cl110 2.29", "O107": "Mo106 1.74"}, "bader_charges_e": {"O38": -0.89, "H104": 0.64, "Mo106": 2.55, "O107": -0.94, "sum over the atoms from the gas": -0.01}, "gap_eV": {"r²SCAN+rVV10": 2.28, "HSE06-D3(BJ)": 3.28}, "dipole_e_Å": 0.19}}, "vibrations": {"method": "r²SCAN+rVV10, harmonic, with imaginary wavenumbers written as negative", "moving_atoms": "H2Cl2MoO3", "zero_point_energy_less_the_reactants_eV": 0.03, "wavenumbers_per_cm": [3342, 3281, 1126, 1027, 998, 903, 859, 674, 561, 425, 407, 375, 329, 302, 255, 237, 182, 147, 101, 95, 77, 61, 48, 28]}, "positions_Å": "O38 4.97 9.27 17.47; Mo73 4.94 10.57 16.34; O103 9.41 6.83 16.49; H104 8.48 7.03 16.74; Mo106 5.56 7.33 18.37; O107 7.03 7.68 17.52; O108 5.53 8.15 19.83; Cl109 5.96 5.21 19.01; Cl110 3.53 6.87 17.42"}, "notes_on_the_binding": ["HSE06-D3(BJ)'s values are less sure, since the program warned of the surface alone and the bound molecule (dispersion reference change)."], "reactions": [{"sort": "exchange of its Cl with the face's O–H", "equation": "O–H* + MoO₂Cl₂ → O–MoO₂Cl* + HCl", "outcome": "DFT joined no sound path from the reactants to the product. Nor did it find a saddle near the proposed top.", "doubts": ["Some of these results are doubtful; see the notes after them."], "values": [{"quantity": "barrier, from the bound molecule to the constrained top", "eV": {"HSE06-D3(BJ)": 1.07, "optB88-vdW": 0.94, "rev-vdW-DF2": 0.92, "ωB97M-V": 1.01}}, {"quantity": "energy of the constrained top, from the reactants apart", "eV": {"HSE06-D3(BJ)": 0.26, "optB88-vdW": 0.0, "rev-vdW-DF2": 0.16, "ωB97M-V": 0.32}}, {"quantity": "reaction energy with the by-product in the gas, from the reactants apart", "eV": {"HSE06-D3(BJ)": -0.19, "optB88-vdW": -0.05, "rev-vdW-DF2": 0.11, "ωB97M-V": -0.05}}], "notes": ["HSE06-D3(BJ)'s values are less sure, since the program warned of the surface before the step, the surface after the step and the constrained top (dispersion reference change)."], "states": [{"state": "the constrained top", "lengths_Å": {"H99–Cl110": 1.43, "Mo106–O38": 1.93, "O56–H99": 1.4, "Mo106–Cl110": 2.62}, "bonded_neighbours_Å": {"O38": "Mo73 1.83, Mo106 1.93", "O56": "Mo73 1.72", "H99": "Cl110 1.43", "Mo106": "O108 1.67, O107 1.72, O38 1.93, Cl109 2.28, Cl110 2.62", "Cl110": "H99 1.43, Mo106 2.62"}, "bader_charges_e": {"O38": -1.01, "O56": -0.82, "H99": 0.49, "Mo106": 2.59, "Cl110": -0.42}, "gap_eV": {"r²SCAN+rVV10": 2.24, "HSE06-D3(BJ)": 3.25}, "dipole_e_Å": 0.34}, {"state": "the surface after the step", "is": "a minimum", "lengths_Å": {"Mo106–O8": 1.9}, "bonded_neighbours_Å": {"O8": "Mo13 1.90, Mo106 1.90", "Mo106": "O108 1.67, O107 1.71, O8 1.90, O43 2.40, Cl110 2.26"}, "bader_charges_e": {"O8": -1.07, "Mo106": 2.62}, "gap_eV": {"r²SCAN+rVV10": 2.37, "HSE06-D3(BJ)": 3.27}, "band_edges_from_the_vacuum_eV": {"r²SCAN+rVV10": {"highest_filled": -8.5, "lowest_empty": -6.13}, "HSE06-D3(BJ)": {"highest_filled": -9.19, "lowest_empty": -5.91}}, "dipole_e_Å": 0.15, "other_bonds_since_the_reactants": "O43–Mo106 formed"}], "positions_Å": {"the constrained top": "O8 11.38 5.31 16.00; O38 5.24 9.41 17.76; O56 3.47 10.06 16.00; Mo73 5.02 10.65 16.44; H99 3.25 8.76 16.47; H105 -0.86 4.71 15.83; Mo106 5.56 7.64 18.46; O107 7.15 7.50 17.81; O108 5.71 8.09 20.06; Cl109 5.01 5.44 18.74; Cl110 3.32 7.48 17.10", "the surface after the step": "O8 -1.45 5.08 16.84; O38 4.87 8.93 17.19; O43 0.03 3.37 15.47; O56 3.36 10.42 15.49; Mo73 4.97 10.37 16.35; H99 2.88 9.62 15.13; Mo106 0.01 4.23 17.71; O107 -0.35 2.59 18.04; O108 -0.04 4.98 19.20; Cl110 2.16 4.58 17.11"}, "notes_on_the_results": {"doubts": ["Its top is no saddle, but a structure on the way that stands in for one, so it's rough."]}}, {"sort": "scission of its Mo–Cl bond", "equation": "MoO₂Cl₂ → MoO₂Cl* + Cl*", "outcome": "All the structures that it had calculated, on any proposed path, were then linked to their near neighbours. The top that is given is the highest structure on the lowest such chain from the whole molecule to a product of this sort, perhaps at another site. That product lies at about -0.6 eV in r²SCAN+rVV10, but the products that are given are the first search's. Any doubts or notes on a saddle or a path are the first search's. The path gave no sound product, so that was searched for apart, with the potential, and relaxed by DFT.", "doubts": ["Its top is the highest structure on the lowest way through all that DFT's search calculated, and may be no true saddle.", "Some of these results are doubtful; see the notes after them."], "values": [{"quantity": "barrier, from the bound molecule to the approximate top", "eV": {"r²SCAN+rVV10": 0.75, "HSE06-D3(BJ)": 0.76, "optB88-vdW": 0.79, "rev-vdW-DF2": 0.7, "ωB97M-V": 0.66}, "agreement": "The slab's 5 methods with dispersion span 0.13 eV, or 17% of r²SCAN+rVV10's value."}, {"quantity": "energy of the approximate top, from the reactants apart", "eV": {"r²SCAN+rVV10": -0.19, "HSE06-D3(BJ)": -0.05, "optB88-vdW": -0.16, "rev-vdW-DF2": -0.05, "ωB97M-V": -0.03}, "agreement": "The slab's 5 methods with dispersion agree on the sign, and span 0.16 eV, or 84% of r²SCAN+rVV10's value."}, {"quantity": "reaction energy with all the products on the surface, from the reactants apart", "eV": {"r²SCAN+rVV10": -0.61, "HSE06-D3(BJ)": -0.4, "optB88-vdW": -0.61, "rev-vdW-DF2": -0.46, "ωB97M-V": -0.38}, "agreement": "The slab's 5 methods with dispersion agree on the sign, and span 0.23 eV, or 38% of r²SCAN+rVV10's value."}], "notes": ["HSE06-D3(BJ)'s values are less sure, since the program warned of the surface before the step, the path's end, the approximate top and the settled product (dispersion reference change)."], "states": [{"state": "the approximate top", "lengths_Å": {"Mo106–O3": 2.14, "Cl109–Mo13": 2.8, "Mo106–Cl109": 2.41, "O3–Mo13": 1.77}, "bonded_neighbours_Å": {"O3": "Mo13 1.77, Mo106 2.14", "Mo13": "O23 1.69, O3 1.77, O8 1.86, O35 1.89, O103 2.33, Cl109 2.80", "Mo106": "O108 1.68, O107 1.70, O3 2.14, Cl110 2.27, Cl109 2.41", "Cl109": "Mo106 2.41, Mo13 2.80"}, "bader_charges_e": {"O3": -0.99, "Mo13": 2.78, "Mo106": 2.55, "Cl109": -0.53}, "gap_eV": {"r²SCAN+rVV10": 1.97, "HSE06-D3(BJ)": 2.81}, "dipole_e_Å": 0.08}, {"state": "the settled product", "bonded_neighbours_Å": {"O3": "Mo106 1.82, Mo13 2.00", "Mo13": "O23 1.68, O8 1.83, O35 1.96, O3 2.00, O103 2.35, Cl110 2.29", "Mo106": "O108 1.69, O107 1.71, O3 1.82, Cl109 2.25", "Cl109": "Mo106 2.25"}, "bader_charges_e": {"O3": -1.04, "Mo13": 2.76, "Mo106": 2.59, "Cl109": -0.48}, "gap_eV": {"r²SCAN+rVV10": 2.17, "HSE06-D3(BJ)": 3.18}, "dipole_e_Å": 0.42}], "notes_on_the_results": {"doubts": ["The path's end isn't the equation's product, since Mo106–Cl109 formed again as it relaxed."]}}], "other_sorts_that_were_searched": [{"sort": "addition of the face's O–H to its oxo ligand", "equation": "O–H* + MoO₂Cl₂ → O–MoOCl₂(OH)*", "outcome": "DFT followed it, but its top, its product or its rate was unsound, so its values are left out. As calculated it wasn't clearly faster than those that are given, though it might be."}], "rates": {"about": "Rates are by transition-state theory, from each named method's energies on r²SCAN+rVV10's structures, with a value for each temperature. The spread is the range of the methods' logarithms. rev-vdW-DF2 and optB88-vdW are close kin, so their agreement shows little. Gases are ideal, with their translation, rigid rotation, symmetry number and spin. Calculated vibrations are r²SCAN+rVV10's harmonic ones, of the whole molecule and of the surface's light atoms that it engages. A small imaginary one counts as real, and any under 50 cm⁻¹ is raised to that. Estimated vibrations come from a rule of ours, which turns a gas's rigid motions into soft vibrations and is fitted to calculated ones, so their prefactors are only typical ones. On 919 calculated states, most of them outside that fit, it misses the free energy's thermal part by 12% on average (about 13-fold in a rate at 280 °C), and by far more with bulky ligands, so it's shifted to match a like calculated state where there is one. Every site is taken to cover 0.2 nm², to match the calculated one, to ignore its neighbours and to trap each molecule that strikes it while it's empty. Desorption follows from that by detailed balance. “At once” marks a constant over kT/h, about 10¹³ s⁻¹, where this theory fails and no spread is given. A reaction's rate is how fast an unreacted site is converted for good, if that were its only reaction. A product can fall back until its by-product leaves, or until a further step uses it up, which is assumed to take a second. Only the time that a site spends unreacted is counted, so a rate can exceed that step's. The rate includes the wait for a molecule, so it can't exceed the collisions, and methods that all reach that limit may still differ on the barrier. Tunnelling, other conformers and a weakly bound molecule's free gliding are left out, so the spread isn't the whole error. These are single steps on an ideal face, and not rates of growth.", "celsius": [150, 250, 350, 450], "gas_pressure_Pa": 10, "log10_collisions_with_a_site_per_second": [4.3, 4.2, 4.2, 4.1], "the_whole_molecule": {"vibrations": "calculated", "entropy_of_adsorption_J_per_mol_K_at_250_C_and_1_bar": -184, "desorption": {"log10_prefactor_per_second_at_250_C": 17.6, "arrhenius_activation_energy_eV_at_250_C": {"r²SCAN+rVV10": 0.83, "rev-vdW-DF2": 0.65, "optB88-vdW": 0.84, "HSE06-D3(BJ)": 0.71, "ωB97M-V": 0.58}, "log10_rate_constant_per_second": {"r²SCAN+rVV10": [7.7, 9.6, 10.9, 11.8], "rev-vdW-DF2": [9.9, 11.4, 12.4, 13.0], "optB88-vdW": [7.6, 9.5, 10.8, 11.7], "HSE06-D3(BJ)": [9.1, 10.8, 11.9, 12.6], "ωB97M-V": [10.6, 12.0, 12.9, "at once"], "spread": [3.0, 2.5, 2.1, null]}}, "log10_share_of_sites_taken_if_it_did_not_react": {"r²SCAN+rVV10": [-3.4, -5.4, -6.7, -7.6], "rev-vdW-DF2": [-5.6, -7.2, -8.2, -8.9], "optB88-vdW": [-3.3, -5.3, -6.6, -7.6], "HSE06-D3(BJ)": [-4.9, -6.6, -7.7, -8.5], "ωB97M-V": [-6.4, -7.8, -8.7, -9.4], "spread": [3.1, 2.5, 2.1, 1.8]}}, "reactions": [{"equation": "O–H* + MoO₂Cl₂ → O–MoO₂Cl* + HCl", "note": "A constrained structure stands in for its transition state, so its rate is rough.", "vibrations": "calculated and estimated", "over_its_transition_state_from_the_bound_molecule": {"log10_prefactor_per_second_at_250_C": 13.2, "arrhenius_activation_energy_eV_at_250_C": {"rev-vdW-DF2": 0.92, "optB88-vdW": 0.94, "HSE06-D3(BJ)": 1.07, "ωB97M-V": 1.01}, "log10_rate_constant_per_second": {"rev-vdW-DF2": [2.2, 4.3, 6.8], "optB88-vdW": [1.9, 4.1, 6.6], "HSE06-D3(BJ)": [0.4, 2.8, 4.5], "ωB97M-V": [3.4, 5.0, 6.1]}}, "log10_chance_that_a_colliding_molecule_reacts_before_it_leaves": {"rev-vdW-DF2": [-7.6, -7.1, -6.6, -6.3], "optB88-vdW": [-5.1], "HSE06-D3(BJ)": [-8.7, -7.9, -7.4, -6.9], "ωB97M-V": [-9.5, -8.6, -7.9, -7.4]}, "log10_rate_per_site_per_second_if_it_were_the_only_reaction": {"rev-vdW-DF2": [-3.4, -2.8, -2.4, -2.1], "optB88-vdW": [-1.4, -1.2, -1.0], "HSE06-D3(BJ)": [-4.5, -3.7, -3.2, -2.8], "ωB97M-V": [-4.4, -3.7, -3.2]}}, {"equation": "MoO₂Cl₂ → MoO₂Cl* + Cl*", "note": "An approximate top stands in for its transition state, so its rate is rough. By r²SCAN+rVV10 at 150 °C its product mostly falls back, so its rate rests on the assumed further step, and would be higher if that is quicker.", "vibrations": "calculated and estimated", "over_its_transition_state_from_the_bound_molecule": {"log10_prefactor_per_second_at_250_C": 12.4, "log10_rate_constant_per_second": {"r²SCAN+rVV10": [4.1, 6.8, 7.6], "rev-vdW-DF2": [4.7, 6.2, 7.2, 7.9], "optB88-vdW": [3.7, 7.3], "HSE06-D3(BJ)": [5.6, 6.7, 7.5], "ωB97M-V": [5.2, 6.6, 7.5, 8.2]}}, "log10_rate_per_site_per_second_if_it_were_the_only_reaction": {"r²SCAN+rVV10": [-7.4, -8.6, -9.4, -9.9], "rev-vdW-DF2": [-9.1, -10.0, -10.5, -10.9], "optB88-vdW": [-7.4, -8.6, -9.4, -9.9], "HSE06-D3(BJ)": [-9.8, -10.6, -11.0, -11.4], "ωB97M-V": [-10.1, -10.8, -11.2, -11.5], "spread": [2.7, 2.2, 1.8, 1.6]}}]}, "notes_on_the_results": {"doubts": ["D3's coefficients for Mo switch near these structures, by a step of about 0.18 eV for each such atom, so HSE06-D3(BJ)'s values are less sure."]}, "run_times": ["placing of the adsorbate's starts, by geometry alone: 2 s on 4 vCPUs (AMD EPYC).", "relaxations with a learned potential, and not DFT, 2 runs (110 atoms): 2 to 28 s each on one shared H100.", "anneals by molecular dynamics, and relaxations with a learned potential, and not DFT, 4 runs (108 to 110 atoms): 35 to 54 s each on one shared H100.", "search for poses with the learned potential PET-MAD-S 1.6.0 and D3 (110 atoms): 1,320 s on 16 vCPUs (AMD EPYC).", "r²SCAN+rVV10 relaxation, with the learned potential PET-MAD choosing the steps, 19 runs (105 to 110 atoms): 86 to 732 s each on 16 vCPUs (AMD EPYC, Intel Xeon).", "r²SCAN+rVV10 single point, with a search for lower electronic states, 21 runs (105 to 110 atoms): 148 to 881 s each on 16 vCPUs (AMD EPYC).", "r²SCAN+rVV10 relaxation of a molecule in the DFT code, with the learned potential PET-MAD choosing the steps, 2 runs (2 to 5 atoms): 22 to 27 s each on 8 vCPUs (AMD EPYC).", "r²SCAN+rVV10 single point of a molecule in the DFT code, with a search for lower electronic states, 2 runs (2 to 5 atoms): 22 to 33 s each on 8 vCPUs (AMD EPYC).", "search for the step's paths with the learned potential PET-MAD and D3(BJ), 3 runs (110 atoms): 3,441 to 3,880 s each on 16 vCPUs (AMD EPYC, Intel Xeon).", "first guesses at the step's saddles with the learned potential PET-MAD and D3(BJ), 3 runs (110 atoms): 282 to 373 s each on 16 vCPUs (AMD EPYC, Intel Xeon).", "searches for saddles and their ends with a learned potential, and not DFT, 9 runs (110 atoms): 36 to 261 s each on one shared H100.", "turning groups about their bonds, with no energies, 3 runs: 2 s each on 4 vCPUs (AMD EPYC).", "checks of the proposed structures with the learned potential PET-MAD and D3(BJ), 3 runs (110 atoms): 266 to 440 s each on 8 vCPUs (AMD EPYC, Intel Xeon).", "r²SCAN+rVV10 search for saddles and their ends in the DFT code, with the learned potential PET-MAD choosing the steps, 3 runs (110 atoms): 4,444 to 7,922 s each on 16 vCPUs (AMD EPYC).", "r²SCAN+rVV10 search near a path's top in the DFT code, with the learned potential PET-MAD choosing the steps, 3 runs (110 atoms): 493 to 942 s each on 16 vCPUs (AMD EPYC).", "rev-vdW-DF2 single point, with a search for lower electronic states, 10 runs (105 to 110 atoms): 51 to 76 s each on 16 vCPUs (AMD EPYC).", "optB88-vdW single point, with a search for lower electronic states, 10 runs (105 to 110 atoms): 42 to 79 s each on 16 vCPUs (AMD EPYC).", "HSE06-D3(BJ) single point, with a search for lower electronic states, 4 runs (110 atoms): 23 to 26 s each on one H100.", "ωB97M-V single point, with a search for lower electronic states, 6 runs (105 to 110 atoms): 47 to 64 s each on one H200.", "search for the lowest product with the learned potential PET-MAD and D3(BJ), 2 runs (110 atoms): 648 to 774 s each on 16 vCPUs (AMD EPYC).", "ωB97M-V single point, with a search for lower electronic states, 4 runs (110 atoms): 61 to 72 s each on one H100.", "rev-vdW-DF2 single point of a molecule in the DFT code, with a search for lower electronic states, 2 runs (2 to 5 atoms): 16 to 23 s each on 8 vCPUs (AMD EPYC).", "optB88-vdW single point of a molecule in the DFT code, with a search for lower electronic states, 2 runs (2 to 5 atoms): 15 to 19 s each on 8 vCPUs (AMD EPYC).", "HSE06-D3(BJ) single point of a molecule in the DFT code, with a search for lower electronic states, 2 runs (2 to 5 atoms): 19 to 23 s each on 8 vCPUs (AMD EPYC).", "ωB97M-V single point of a molecule in the DFT code, with a search for lower electronic states, 2 runs (2 to 5 atoms): 38 to 51 s each on 8 vCPUs (AMD EPYC).", "HSE06-D3(BJ) single point, with a search for lower electronic states, 6 runs (105 to 110 atoms): 19 to 31 s each on one H200.", "rev-vdW-DF2 single points on 3 structures in the DFT code, with a search for lower electronic states (110 atoms): 193 s on 16 vCPUs (AMD EPYC).", "optB88-vdW single points on 3 structures in the DFT code, with a search for lower electronic states (110 atoms): 177 s on 16 vCPUs (AMD EPYC).", "HSE06-D3(BJ) single points on 3 structures in the DFT code, with a search for lower electronic states (110 atoms): 68 s on one H200.", "ωB97M-V single points on 3 structures in the DFT code, with a search for lower electronic states (110 atoms): 145 s on one H200.", "r²SCAN+rVV10 search for saddles and their ends in the DFT code, with the learned potential PET-MAD choosing the steps (110 atoms): 927 s on one H200.", "r²SCAN+rVV10 force constants by finite differences in the DFT code, 4 runs (105 to 110 atoms): 280 to 611 s each on 16 vCPUs (AMD EPYC).", "r²SCAN+rVV10 force constants by finite differences in the DFT code, 2 runs (2 to 5 atoms): 56 to 143 s each on 8 vCPUs (AMD EPYC).", "HSE06-D3(BJ) single point, with a search for lower electronic states (110 atoms): 748 s on 16 vCPUs (Intel Xeon).", "ωB97M-V single point, with a search for lower electronic states (110 atoms): 1,619 s on 16 vCPUs (AMD EPYC).", "r²SCAN+rVV10 single point, with a search for lower electronic states, 2 runs (105 to 110 atoms): 102 to 107 s each on 32 vCPUs (AMD EPYC).", "r²SCAN+rVV10 relaxation, with the learned potential PET-MAD choosing the steps (105 atoms): 101 s on 32 vCPUs (AMD EPYC).", "r²SCAN+rVV10 force constants by finite differences in the DFT code, 2 runs (105 to 110 atoms): 281 to 417 s each on 32 vCPUs (AMD EPYC, Intel Xeon).", "rev-vdW-DF2 single point, with a search for lower electronic states (110 atoms): 28 s on 32 vCPUs (AMD EPYC).", "optB88-vdW single point, with a search for lower electronic states (110 atoms): 56 s on 32 vCPUs (AMD EPYC)."]}